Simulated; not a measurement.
{"formula": "YBiO3", "space_group": "R3c", "property": "refractive index and optical absorption", "method": {"name": "r²SCAN by independent particles, moved to HSE06's gap, without excitons, local fields, phonons or spin–orbit coupling", "program": "dft", "known_error": "In our tests on 54 crystals with direct gaps over 1.2 eV, it missed the refractive index measured below the gap by 3% on average, while Abbe numbers were about a quarter too high, and absorption near the edge was often only half the measured."}, "notes": ["The onsets share the error of HSE06's gap. In our tests on 56 compounds of Tl, Pb or Bi, HSE06 without spin–orbit coupling missed the measured gap by 0.5 eV on average, and was usually too wide.", "Coordinates of k are in the reciprocal axes of the conventional cell.", "The remaining notes are on the crystal's structure and ground state.", "With spin–orbit coupling a gap in r²SCAN is usually too narrow, so it needn't be nearer the real one than the gap without."], "caution": "Some of these results are doubtful; see the notes after them.", "structure": {"cell": {"a": 6.054, "c": 15.024}, "sites": [["Y", "6a", 0, 0, 0], ["Bi", "6a", 0, 0, 0.2119], ["O", "18b", 0.0463, 0.2907, 0.1118]], "relaxed_in": "r²SCAN", "starting_structure": "a calculated one from the Materials Project"}, "values": {"refractive_index_at_long_wavelengths": 2.18, "electronic_permittivity": 4.73, "refractive_index_at_589_nm": 2.25, "refractive_index_at_589_nm_by_polarisation": {"across c": 2.26, "along c": 2.23}, "birefringence_at_long_wavelengths": 0.022, "birefringence_at_589_nm": 0.028, "abbe_number": 22, "onset_of_direct_absorption_at_1_per_μm_eV": 4.53, "onset_above_band_gap_eV": 0.22, "onset_of_direct_absorption_at_10_per_μm_eV": 4.56, "direct_absorption_at_589_nm_per_μm": 0, "efficiency_of_an_ideal_solar_cell_0.5_μm_thick_by_direct_absorption_percent": 0.0}, "ground_state": {"method": "r²SCAN", "program": "dft", "energy_above_hull_meV_per_atom": 65, "magnetic_order": "none"}, "notes_on_the_results": {"notes": ["Every transition is moved up by 0.69 eV, which makes the least direct gap 4.53 eV, as in HSE06. The band gap in HSE06 is 4.30 eV, and without phonons nothing is absorbed between the two.", "The transition across r²SCAN's least direct gap, at a point near k = (0.07, 0.47, 1), is allowed: its Kane energy 2|p|²/m is 1.7 eV, as a mean over polarisations (2.2 across c and 0.74 along c).", "Up to 12 eV, the mean ε₂, smoothed, has peaks of 5.7 at 5.2 eV, 7.0 at 6.6 eV, 6.2 at 8.2 eV and 3.7 at 10.9 eV.", "Spin–orbit coupling, which is left out, narrows the least direct gap by 0.54 eV, and may move the onsets by as much.", "The remaining notes are on the crystal's structure and ground state.", "Another structure of this formula, one built by analogy in space group C2/c, lies 14 meV per atom below the crystal.", "Without spin–orbit coupling, a wide gap in r²SCAN of an oxide of Bi is typically within about 10% of the measured edge of absorption."]}, "run_times": {"this_property": ["HSE06 single point with band energies (10 atoms, 3×3×3 k-mesh, bands at 4 k-points): 14 s on 16 vCPUs (AMD EPYC).", "r²SCAN single point with independent-particle optics, 2 runs (10 atoms, 5×5×5 k-mesh): 7 s (1 k-point for the optics, 29 empty bands) and 3.7 min (44 empty bands) on 4 vCPUs (AMD EPYC).", "Together these used 19 vCPU-minutes."]}}